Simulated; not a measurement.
{"formula": "Hg2ZnBr6", "space_group": "C2/c", "property": "Bader charges", "method": {"name": "r²SCAN+rVV10, with Bader's analysis of the density", "program": "our DFT code", "known_error": "In our tests on over 100 crystals, our DFT code's and VASP's mean charges of an element differed by 0.01 e in the median, and by about 0.3 e at most, in perchlorates, where our DFT code's match a calculation with all the electrons."}, "notes": ["Sites are numbered by element in the order of the structure's list, and are given only where an element's atoms differ by 0.05 e or more.", "A Bader charge is not an oxidation state: in a salt it's usually smaller, and in an alloy it also counts how the atoms share the space.", "Our own script averages the atoms' charges, and gives any maximum of the density on a bond between two like atoms of a non-metal or metalloid to those atoms.", "The values leave out spin–orbit coupling.", "The remaining notes are on the crystal's structure and ground state.", "The gap of a halide in r²SCAN+rVV10 is typically 25 to 35% too narrow, by our tests."], "caution": "The crystal's structure or ground state is in some doubt; see the notes after the results.", "structure": {"cell": {"a": 14.6, "b": 13.881, "c": 6.42, "beta": 121.02}, "sites": [["Hg", "8f", 0.2151, 0.0926, 0.442], ["Zn", "4e", 0, 0.3195, 0.25], ["Br", "8f", 0.1206, 0.4171, 0.6103], ["Br", "8f", 0.116, 0.2501, 0.1339], ["Br", "8f", 0.124, 0.0835, 0.6863]], "relaxed_in": "r²SCAN+rVV10", "starting_structure": "a calculated one from the Alexandria database"}, "values": {"mean_charges_e": {"Hg": 0.73, "Zn": 1.03, "Br": -0.41}, "charges_of_unlike_sites_e": {"Br1": -0.41, "Br2": -0.47, "Br3": -0.36}, "mean_basin_volumes_Å3": {"Hg": 23.3, "Zn": 13.6, "Br": 36.3}}, "ground_state": {"method": "r²SCAN+rVV10", "program": "our DFT code", "energy_above_hull_meV_per_atom": 34, "magnetic_order": "none"}, "notes_on_the_results": {"notes": ["The remaining notes are on the crystal's structure and ground state.", "The crystal's relaxation moved far from the starting structure."]}, "run_times": {"this_property": ["Our DFT code, r²SCAN+rVV10 single point with Bader charges (18 atoms, 81 k-points): 17 s on 16 vCPUs (Intel Xeon)."]}}